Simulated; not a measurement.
{"what": "Decomposition of Al(C2H5)Cl2 in the gas", "formula": "AlC2H5Cl2", "about": "The first step by which one uncharged molecule falls into two, in the gas, which competes with atomic layer deposition. Routes of several steps, chains of radicals, reactions between molecules and those on surfaces weren't searched, and any of them can be far faster. The molecule is a precursor, a co-reactant or a possible by-product of a cycle that deposits a conductor, and may never have been made. Formulas show which atoms are joined, and no multiple bonds.", "method": {"program": "The DFT code, in Gaussian basis sets, with all electrons and scalar relativity (X2C), but for the values that are marked as in plane waves.", "search": "The learned potential OrbMol-v2 searched each species' shapes, conformers and spins. It also ranked the breaking of every bond outside a ring, and the usual eliminations, in which an atom or group moves through a ring of up to six to another that then leaves. It sought the saddles of up to six with low products. DFT followed the loss of each ligand from a metal, and what the potential found likeliest of the rest. Retro-ene steps, those that break two bonds of a ring, and most within one alkyl group weren't searched.", "structures": "The lowest few forms of each low spin, and the saddles, were relaxed in PBE0-D3(BJ), which also gave the harmonic vibrations. That used x2c-TZVPPall on C and H, and the energies' basis on other atoms.", "energies": "Single points on those structures, each with a search for lower electronic states, in x2c-TZVPPall (quadruple zeta from K on) with added diffuse functions, and with no counterpoise correction. Open shells are unrestricted, and so is a singlet where that lowers it. Each species has the spin that is lowest in ωB97M-V, which is the main method, and a saddle has the molecule's. ωB97M(2) is a double hybrid, which can fail badly for a partly filled d shell.", "CCSD(T)": "On restricted Hartree–Fock orbitals, in x2c-TZVPPall, plus MP2's change on going to x2c-QZVPPall with added diffuse functions. Hf to Hg instead have cc-pwCVTZ-PP and cc-pwCVQZ-PP, with core potentials. The valence is correlated, with any shells just under it. It isn't extrapolated to a complete basis.", "plane_waves": "Four functionals that are used on metals' surfaces are shown for comparison, and enter no rate. They are PAW single points on the same structures and spins, with 10 Å or more between periodic images, and cutoffs centred on 510 or 570 eV. RPBE has no dispersion, and optB88-vdW is close kin to rev-vdW-DF2, so their agreement shows little.", "thermal_terms": "An ideal gas of rigid rotors with unscaled harmonic vibrations, in one conformer. The entropy of modes under about 100 cm⁻¹ is damped by Grimme's formula. All the methods share these terms, and the spin–orbit shift.", "charges_and_bond_orders": "Intrinsic charges come from the DFT code's own form of intrinsic atomic orbitals, and bond orders are Wiberg–Mayer indices in similar orbitals.", "rates": "A channel with a saddle has transition-state theory's rate, with no tunnelling. One without is a rough ceiling, as no path was calculated: the equilibrium constant, times the rate at which its products would rejoin at every collision of hard spheres 5 Å across. That ceiling and kT/h cap every channel. A barrier to rejoining, a change of spin or the need to line up can make the real rate lower by powers of ten. Each is then slowed to 100 Pa of N2 by Lindemann and Hinshelwood's formula, with strong collisions and harmonic states. They're forward rates alone, and an error of 10 kJ/mol changes one 8-fold at 300 °C. The shared entropies' error can be tenfold too, and isn't in the spread."}, "check_against_measurements": "A check on 9 measured activation energies (of β-hydride elimination from alkyls of B, Al and Ga, and of the decay of SiH4, Si2H6 and GeH4) missed its marks, as only 5 gave a saddle in PBE0. With ωB97M-V added for such saddles, 9 of the same cases give one, and ωB97M-V is off by a mean of 10 kJ/mol (6.3%), and most on Si2H6, whose saddle lies under its products. Its changes between like molecules are 83% off, and too few are clear for a verdict. On 36 measured main-group bond enthalpies (nearly all to H, halogens or alkyls, and none of them to Ga or In), ωB97M-V is off by a mean of 10 kJ/mol (3.1%), and passes the marks that were set beforehand. Against 5 measured rates of silanes' and aluminium alkyls' eliminations at high pressure, the rates were off by a mean factor of 18.1 in ωB97M-V, 19.8 in PBE0-D3(BJ) and 86.0 in r²SCAN-D4. As free-energy barriers, in ωB97M-V, 8 differences between them of over 0.2 eV (0.68 on average) were 29% off, and 100% had the right sign. So ωB97M-V missed our pass mark (tenfold, with differences under 50% off and 85% right in sign). No transition metal's rate was checked, nor the slowing at low pressure.", "searched": {"starts_of_the_molecule": 28, "channels_ranked_by_the_learned_potential": 10, "saddles_sought": 2, "saddles_that_it_found": 2}, "channels": [{"reaction": "Al(C2H5)Cl2 → AlHCl2 + C2H4", "how": "H moves from C to Al through a ring of 4 atoms, and the bond between that Al and C breaks", "products_less_the_molecule": {"enthalpy_at_298_K_kJ_per_mol": {"ωB97M-V": 130.2, "PBE0-D3(BJ)": 144.6, "r²SCAN-D4": 136.7, "ωB97M(2)": 130.0, "CCSD(T)": 123.7}, "agreement": "They agree on its sign, and span 21 kJ/mol, or 16% of ωB97M-V's.", "the_same_in_plane_waves": {"rev-vdW-DF2": 122.2, "r²SCAN+rVV10": 138.1, "optB88-vdW": 119.5, "RPBE": 107.8}, "PBE0-D3(BJ)_entropy_at_298_K_and_1_bar_J_per_mol_K": 140}, "saddle": {"notes": "It's the lowest of 16 tries with the learned potential, refined in PBE0-D3(BJ). It was followed downhill to both sides in PBE0-D3(BJ).", "over_the_molecule": {"enthalpy_at_298_K_kJ_per_mol": {"ωB97M-V": 154.5, "PBE0-D3(BJ)": 148.1, "r²SCAN-D4": 137.6, "ωB97M(2)": 159.7, "CCSD(T)": 157.5}, "agreement": "They agree on its sign, and span 22 kJ/mol, or 14% of ωB97M-V's.", "the_same_in_plane_waves": {"rev-vdW-DF2": 135.9, "r²SCAN+rVV10": 136.3, "optB88-vdW": 135.8, "RPBE": 141.7}, "PBE0-D3(BJ)_entropy_at_298_K_and_1_bar_J_per_mol_K": -20}, "in_PBE0-D3(BJ)": {"imaginary_wavenumber_cm⁻¹": 662, "breaking": [{"bond": "C–H", "length_Å": 1.737, "PBE0_order": 0.28}, {"bond": "Al–C", "length_Å": 2.094, "PBE0_order": 0.41}], "forming": [{"bond": "Al–H", "length_Å": 1.654, "PBE0_order": 0.5}], "atoms_Å": "Al 0.000 0.000 0.000; C -1.549 -1.409 -0.016; H -2.089 -1.272 0.913; H -2.086 -1.255 -0.943; C -0.397 -2.200 -0.021; H -0.037 -2.651 -0.938; H -0.040 -2.668 0.889; H 1.066 -1.264 -0.010; Cl 0.059 1.034 -1.826; Cl 0.053 1.000 1.845"}}, "forward_rate_at_300_°C": {"log10_per_s_in_100_Pa_of_N2": {"ωB97M-V": -1.9, "PBE0-D3(BJ)": -1.3, "r²SCAN-D4": -0.4, "ωB97M(2)": -2.4, "CCSD(T)": -2.2}, "in_ωB97M-V": {"at_high_pressure": {"log10_per_s": -1.9, "Arrhenius_energy_kJ_per_mol": 161, "log10_of_the_prefactor_per_s": 12.8}, "log10_of_the_share_of_10_Pa_of_this_reactant_that_this_step_alone_would_split_at_equilibrium": -0.3}}}, {"reaction": "Al(C2H5)Cl2 → AlCl2 + C2H5", "how": "a ligand leaves the metal", "products_less_the_molecule": {"enthalpy_at_298_K_kJ_per_mol": {"ωB97M-V": 334.4, "PBE0-D3(BJ)": 310.8, "r²SCAN-D4": 296.3, "ωB97M(2)": 330.8, "CCSD(T)": 327.1}, "agreement": "They agree on its sign, and span 38 kJ/mol, or 11% of ωB97M-V's.", "the_same_in_plane_waves": {"rev-vdW-DF2": 303.0, "r²SCAN+rVV10": 296.5, "optB88-vdW": 301.6, "RPBE": 277.4}, "PBE0-D3(BJ)_entropy_at_298_K_and_1_bar_J_per_mol_K": 178}, "ceiling_on_the_forward_rate_at_300_°C": {"log10_per_s_in_100_Pa_of_N2": {"ωB97M-V": -11.2, "PBE0-D3(BJ)": -9.1, "r²SCAN-D4": -7.8, "ωB97M(2)": -10.9, "CCSD(T)": -10.5}, "in_ωB97M-V": {"at_high_pressure": {"log10_per_s": -11.2, "Arrhenius_energy_kJ_per_mol": 334, "log10_of_the_prefactor_per_s": 19.2}, "log10_of_the_share_of_10_Pa_of_this_reactant_that_this_step_alone_would_split_at_equilibrium": -8.5}}}, {"reaction": "Al(C2H5)Cl2 → Al(CH2)Cl2 + CH3", "how": "a covalent bond breaks", "products_less_the_molecule": {"enthalpy_at_298_K_kJ_per_mol": {"ωB97M-V": 351.3, "PBE0-D3(BJ)": 344.4, "r²SCAN-D4": 316.0, "ωB97M(2)": 354.7, "CCSD(T)": 343.4}, "agreement": "They agree on its sign, and span 39 kJ/mol, or 11% of ωB97M-V's.", "the_same_in_plane_waves": {"rev-vdW-DF2": 347.1, "r²SCAN+rVV10": 317.4, "optB88-vdW": 337.8, "RPBE": 315.4}, "PBE0-D3(BJ)_entropy_at_298_K_and_1_bar_J_per_mol_K": 159}, "ceiling_on_the_forward_rate_at_300_°C": {"log10_per_s_in_100_Pa_of_N2": {"ωB97M-V": -13.4, "PBE0-D3(BJ)": -12.7, "r²SCAN-D4": -10.2, "ωB97M(2)": -13.7, "CCSD(T)": -12.7}, "in_ωB97M-V": {"at_high_pressure": {"log10_per_s": -13.4, "Arrhenius_energy_kJ_per_mol": 356, "log10_of_the_prefactor_per_s": 19.0}, "log10_of_the_share_of_10_Pa_of_this_reactant_that_this_step_alone_would_split_at_equilibrium": -9.7}}}, {"reaction": "Al(C2H5)Cl2 → Al(C2H5)Cl + Cl", "how": "a ligand leaves the metal", "products_less_the_molecule": {"enthalpy_at_298_K_kJ_per_mol": {"ωB97M-V": 503.1, "PBE0-D3(BJ)": 482.7, "r²SCAN-D4": 487.9, "ωB97M(2)": 496.2, "CCSD(T)": 492.9}, "agreement": "They agree on its sign, and span 20 kJ/mol, or 4% of ωB97M-V's.", "the_same_in_plane_waves": {"rev-vdW-DF2": 475.5, "r²SCAN+rVV10": 488.6, "optB88-vdW": 473.2, "RPBE": 454.6}, "spin–orbit_shift_within_those_kJ_per_mol (only degenerate radicals' and atoms' first-order lowering)": -3.7, "PBE0-D3(BJ)_entropy_at_298_K_and_1_bar_J_per_mol_K": 139}, "ceiling_on_the_forward_rate_at_300_°C": {"log10_per_s_in_100_Pa_of_N2": {"ωB97M-V": -28.7, "PBE0-D3(BJ)": -26.8, "r²SCAN-D4": -27.3, "ωB97M(2)": -28.1, "CCSD(T)": -27.8}, "in_ωB97M-V": {"at_high_pressure": {"log10_per_s": -28.7, "Arrhenius_energy_kJ_per_mol": 502, "log10_of_the_prefactor_per_s": 17.1}, "log10_of_the_share_of_10_Pa_of_this_reactant_that_this_step_alone_would_split_at_equilibrium": -17.3}}}], "these_channels_together": {"conditions": "10 Pa of the vapour in 100 Pa of N2. In ωB97M-V at 300 °C the fastest is Al(C2H5)Cl2 → AlHCl2 + C2H4, which has the rate of its saddle. It's for single molecules, with no oligomer counted.", "fastest_of_them_at_300_°C": "the same in every method", "log10_of_the_forward_rate_per_s": {"100 °C": {"ωB97M-V": -9.7, "PBE0-D3(BJ)": -8.8, "r²SCAN-D4": -7.4, "ωB97M(2)": -10.4, "CCSD(T)": -10.1}, "200 °C": {"ωB97M-V": -5.0, "PBE0-D3(BJ)": -4.3, "r²SCAN-D4": -3.1, "ωB97M(2)": -5.6, "CCSD(T)": -5.3}, "300 °C": {"ωB97M-V": -1.9, "PBE0-D3(BJ)": -1.3, "r²SCAN-D4": -0.4, "ωB97M(2)": -2.4, "CCSD(T)": -2.2}, "400 °C": {"ωB97M-V": 0.3, "PBE0-D3(BJ)": 0.8, "r²SCAN-D4": 1.6, "ωB97M(2)": -0.1, "CCSD(T)": 0.0}}, "spread_across_methods_in_powers_of_ten": {"100 °C": 3.1, "200 °C": 2.4, "300 °C": 2.0, "400 °C": 1.7}, "°C_at_which_the_forward_rate_reaches_0.01_per_s": {"ωB97M-V": 295, "PBE0-D3(BJ)": 275, "r²SCAN-D4": 235, "ωB97M(2)": 315, "CCSD(T)": 305}, "°C_at_which_Al(C2H5)Cl2 → AlHCl2 + C2H4_alone_would_split_1%_of_10_Pa_of_its_reactant_at_equilibrium": {"ωB97M-V": 165, "PBE0-D3(BJ)": 215, "r²SCAN-D4": 190, "ωB97M(2)": 165, "CCSD(T)": 145}}, "species": [{"species": "Al(C2H5)Cl2", "spin_in_ωB97M-V": "singlet", "in_PBE0-D3(BJ)": {"ligands": [{"ligand": "C2H5", "count": 1, "distances_Å": {"Al–C": [1.937]}, "summed_bond_order": 0.83, "intrinsic_charge_e": -0.33}, {"ligand": "Cl", "count": 2, "distances_Å": {"Al–Cl": [2.091]}, "summed_bond_order": 0.96, "intrinsic_charge_e": -0.37}], "centre's_charge_e": {"intrinsic": 1.06, "Bader": 2.33}, "dipole_moment_D": 2.18, "highest_filled_level_eV": -8.32, "orbital_gap_eV": 7.4, "zero_point_energy_kJ_per_mol": 178.4, "entropy_at_298_K_J_per_mol_K": 368, "atoms_Å": "Al 0.000 0.000 0.000; C -1.193 -1.108 1.050; H -1.923 -1.542 0.357; H -0.610 -1.963 1.410; C -1.895 -0.398 2.206; H -1.180 0.008 2.924; H -2.499 0.441 1.856; H -2.558 -1.075 2.750; Cl 1.142 -0.788 -1.564; Cl 0.201 2.047 0.378"}}, {"species": "AlCl2", "spin_in_ωB97M-V": "doublet", "in_PBE0-D3(BJ)": {"ligands": [{"ligand": "Cl", "count": 2, "distances_Å": {"Al–Cl": [2.101]}, "summed_bond_order": 1.0, "intrinsic_charge_e": -0.36}], "centre's_charge_e": {"intrinsic": 0.72, "Bader": 1.63}, "atoms_Å": "Al 0.000 0.000 0.000; Cl 0.982 0.994 1.569; Cl 0.280 -2.070 -0.223"}}, {"species": "C2H5", "spin_in_ωB97M-V": "doublet", "in_PBE0-D3(BJ)": {"bond_lengths_Å": {"C–H": [1.08, 1.09, 1.1], "C–C": [1.48]}, "atoms_Å": "C 0.000 0.000 0.000; H -0.534 0.409 0.847; H -0.582 -0.301 -0.861; C 1.445 -0.302 0.085; H 1.968 0.394 0.744; H 1.925 -0.270 -0.895; H 1.629 -1.309 0.488"}}, {"species": "Al(C2H5)Cl", "spin_in_ωB97M-V": "doublet", "in_PBE0-D3(BJ)": {"ligands": [{"ligand": "C2H5", "count": 1, "distances_Å": {"Al–C": [1.98]}, "summed_bond_order": 0.86, "intrinsic_charge_e": -0.31}, {"ligand": "Cl", "count": 1, "distances_Å": {"Al–Cl": [2.125]}, "summed_bond_order": 0.98, "intrinsic_charge_e": -0.39}], "centre's_charge_e": {"intrinsic": 0.69, "Bader": 1.5}, "atoms_Å": "Al 0.000 0.000 0.000; C 0.446 0.645 -1.818; H -0.067 -0.005 -2.534; H -0.036 1.625 -1.916; C 1.941 0.735 -2.111; H 2.425 -0.241 -2.048; H 2.126 1.129 -3.114; H 2.452 1.387 -1.400; Cl 1.594 -0.055 1.405"}}, {"species": "Cl", "spin_in_ωB97M-V": "doublet"}, {"species": "Al(CH2)Cl2", "spin_in_ωB97M-V": "doublet", "in_PBE0-D3(BJ)": {"ligands": [{"ligand": "CH2", "count": 1, "distances_Å": {"Al–C": [1.9]}, "summed_bond_order": 0.94, "intrinsic_charge_e": -0.32}, {"ligand": "Cl", "count": 2, "distances_Å": {"Al–Cl": [2.085]}, "summed_bond_order": 0.95, "intrinsic_charge_e": -0.37}], "centre's_charge_e": {"intrinsic": 1.05, "Bader": 2.36}, "atoms_Å": "Al 0.000 0.000 0.000; C -1.446 -1.232 0.020; H -2.478 -0.942 -0.159; H -1.321 -2.294 0.211; Cl -0.320 2.025 -0.380; Cl 1.954 -0.633 0.358"}}, {"species": "CH3", "spin_in_ωB97M-V": "doublet", "in_PBE0-D3(BJ)": {"bond_lengths_Å": {"C–H": [1.08]}, "atoms_Å": "C 0.000 0.000 0.000; H 0.208 0.568 0.894; H -0.318 -1.029 0.076; H 0.110 0.460 -0.970"}}, {"species": "AlHCl2", "spin_in_ωB97M-V": "singlet", "in_PBE0-D3(BJ)": {"ligands": [{"ligand": "Cl", "count": 2, "distances_Å": {"Al–Cl": [2.081]}, "summed_bond_order": 0.97, "intrinsic_charge_e": -0.36}, {"ligand": "H", "count": 1, "distances_Å": {"Al–H": [1.561]}, "summed_bond_order": 0.88, "intrinsic_charge_e": -0.23}], "centre's_charge_e": {"intrinsic": 0.96, "Bader": 2.33}, "atoms_Å": "Al 0.000 0.000 0.000; Cl 1.600 0.679 -1.145; Cl 0.069 -1.948 0.728; H -1.218 0.928 0.305"}}, {"species": "C2H4", "spin_in_ωB97M-V": "singlet", "in_PBE0-D3(BJ)": {"bond_lengths_Å": {"C–H": [1.08], "C–C": [1.32]}, "atoms_Å": "C 0.000 0.000 0.000; H 0.339 -0.491 0.905; H 0.673 0.726 -0.442; C -1.177 -0.274 -0.539; H -1.516 0.216 -1.444; H -1.849 -1.000 -0.097"}}], "relaxed_again_in_plane_waves": {"method": "From the same search, relaxed in rev-vdW-DF2 with the spin held, and with vibrations by finite differences. Its entropy is harmonic, at 1 bar, with softer modes raised to 50 cm⁻¹.", "species": [{"species": "Al(C2H5)Cl2", "in_rev-vdW-DF2": {"spin": "singlet", "entropy_at_298_K_J_per_mol_K": 375, "wavenumbers_cm⁻¹_(imaginary_as_negative)": "25 90 138 141 227 264 402 569 592 642 908 941 999 1186 1213 1375 1395 1449 1457 2921 2941 2952 2999 3011"}}]}, "run_times": ["search over shapes, conformers and spins, with the learned potential OrbMol-v2, 8 runs (3 to 10 atoms): 11 to 33 s each on 4 vCPUs (AMD EPYC, Intel Xeon).", "rev-vdW-DF2 relaxations and vibrations in plane waves, in the DFT code (10 atoms): 1,013 s on 8 vCPUs (AMD EPYC).", "single points in four functionals in plane waves, in the DFT code, 11 runs (1 to 10 atoms): 59 to 276 s each on 8 vCPUs (AMD EPYC).", "PBE0-D3(BJ) relaxations and vibrations, in the DFT code, 9 runs (1 to 10 atoms): 5 to 174 s each on 4 vCPUs (AMD EPYC).", "single points in four functionals, with PBE0's charges and bond orders, in the DFT code, 10 runs (1 to 10 atoms): 4 to 95 s each on 4 vCPUs (AMD EPYC).", "survey of the ways to fall apart, with the learned potential OrbMol-v2 (10 atoms): 27 s on 4 vCPUs (AMD EPYC).", "CCSD(T) in a triple-zeta basis, and MP2 in a quadruple-zeta one, in the DFT code, 2 runs (10 atoms): 24 to 38 s each on 16 vCPUs (AMD EPYC).", "CCSD(T) in a triple-zeta basis, and MP2 in a quadruple-zeta one, in the DFT code, 6 runs (1 to 7 atoms): 3 to 10 s each on 4 vCPUs (AMD EPYC).", "CCSD(T) in a triple-zeta basis, and MP2 in a quadruple-zeta one, in the DFT code, 2 runs (6 to 9 atoms): 38 to 65 s each on 8 vCPUs (AMD EPYC).", "search for a saddle point, with the learned potential OrbMol-v2, 2 runs (10 atoms): 89 to 96 s each on 4 vCPUs (Intel Xeon).", "PBE0-D3(BJ) saddle search and vibrations, in the DFT code (10 atoms): 277 s on 4 vCPUs (AMD EPYC)."]}